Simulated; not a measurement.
{"formula": "Y3Ir2Si4", "space_group": "C2/m", "property": "optical response and colour of a metal", "method": {"name": "r²SCAN", "program": "dft", "known_error": "In our tests on 21 metals, its reflectance near 633 nm missed the measured one by 4 percentage points in the median, but by 19 to 28 in copper, TiN and AuAl₂, and in an earlier test by 38 in VN."}, "notes": ["The spectrum is that of independent particles, without local fields or spin–orbit coupling. The free electrons' damping isn't calculated, but taken as 0.1 eV. The transitions between bands are smeared by 0.1 eV, and their lifetimes, which would smooth peaks and dips, are left out.", "A reflectance is a flat surface's at normal incidence, and the colour is that of its mirror reflection in daylight. They and ε are means over polarisations. The film is free-standing and has that mean ε, and the sunlight is AM1.5G. The sphere is far smaller than the wavelength, and a value for a range is a mean over photon energy.", "The lowest plasmon is taken as the first energy at which ε₁ rises through zero with an ε₂ under 2, or under 5 if that zero is sharp. The strongest peak of energy loss can lie far higher. Over 8 eV ε₁ often grazes zero, so the plasmon can be many eV wide, and another zero could have counted. Its energy hasn't been tested against measurement."], "structure": {"cell": {"a": 10.99, "b": 3.971, "c": 8.259, "beta": 100.99}, "sites": [["Y", "2a", 0, 0, 0], ["Y", "4i", 0.3323, 0, 0.3412], ["Ir", "4i", 0.3921, 0, 0.7238], ["Si", "4i", 0.0507, 0, 0.3847], ["Si", "4i", 0.2782, 0, 0.935]], "relaxed_in": "r²SCAN", "starting_structure": "a calculated one from the Alexandria database"}, "values": {"unscreened_plasma_energy_of_free_electrons_eV": 3.82, "least_unscreened_plasma_energy_over_polarisations_eV": 2.23, "polarisation_of_plasmon_and_onset": "in the direction in which the crystal conducts best", "lowest_plasmon_eV": 16.35, "interband_onset_eV": null, "reflectance_percent": {"450 nm": 38, "550 nm": 44, "633 nm": 52, "650 nm": 53}, "permittivity_at_633_nm": {"ε1": -2.1, "ε2": 13}, "interband_ε2": {"0.5 eV": 53, "0.75 eV": 40, "1 eV": 27, "1.25 eV": 18, "1.5 eV": 17, "2 eV": 12, "3 eV": 10, "5 eV": 9.5}, "plasmonic_quality_−ε1/ε2_at_633_nm": 0.16, "colour_CIELAB": {"L*": 73, "a*": 5, "b*": 8, "C*": 9}, "sunlight_absorbed_by_an_opaque_piece_percent": 47, "daylight_through_a_10_nm_film_percent": 38, "width_of_hyperbolic_range_eV": 0.0, "absorption_of_a_small_sphere_in_water_um2_per_um3": {"400 to 700 nm": 19, "700 to 1350 nm": 6.3}, "mean_interband_ε2_from_800_to_2500_nm": 30}, "ground_state": {"method": "r²SCAN", "program": "dft", "energy_above_hull_meV_per_atom": 46, "magnetic_order": "none"}, "notes_on_the_results": {"notes": ["The free electrons' plasma energy is 3.82 eV (5.1 along b, 3.6 at 28° from c and 2.2 at 39° from a). The plasmon is given for light polarised in the direction in which the crystal conducts best. That polarisation's ε₁ first rises through zero at 2.41 eV, but with an ε₂ of 7.5 that is too damped to count as a plasmon. The lowest zero that is sharp, or has little loss, is the plasmon at 16.35 eV.", "For light polarised in the direction in which the crystal conducts best, the ε₂ of the transitions between bands is already over 1 at 0.3 eV, the lowest energy that is looked at, so no onset is given. A clear window, in which it stays under 1 just above the plasmon, is looked for only where the plasmon lies under 5 eV.", "At 633 nm, by axis, ε is −8.0 + 12i along b, −2.3 + 15i at 39° from c and 4.1 + 13i at 50° from a. Depending on the polarisation, the reflectance runs from 42 to 62%, a contrast of 20 points.", "The absorption of a small sphere of it in water has no strong, clear peak between 0.5 and 5 eV, but rises to 47 μm² per μm³ by 5 eV. The sphere's plasmon needs ε₁ near −3.5 and a small ε₂.", "From 0.35 eV to 2.41 eV, ε₁ is negative for one polarisation and positive for another, and that is the widest of several such stretches. But to count as hyperbolic it has to be larger in size than ε₂ in both, and no such range is 0.05 eV wide. Within that stretch it comes nearest at 1.39 eV, where ε is −11 + 21i along b and 7.7 + 14i at 37° from a.", "The remaining notes are on the crystal's structure and ground state.", "Another structure of this formula, one from Alexandria in space group C2/m too but with its atoms arranged differently, lies 7 meV per atom below the crystal."]}, "run_times": {"this_property": ["r²SCAN single point with independent-particle optics (9 atoms, 384 k-points, 120 bands, k·p interpolation between the k-points): 62 s on 16 vCPUs (Intel Xeon)."]}}